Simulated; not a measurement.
{"formula": "CaZn5", "space_group": "P6/mmm", "property": "phonon spectrum", "method": {"name": "harmonic phonons by finite displacements in r²SCAN", "program": "The DFT code for the forces and phonopy 4.13 for the interpolation, with our own scripts for the force constants and sums", "known_error": "In our tests on crystals that r²SCAN makes metals without moments, the entropy at 298 K was typically 2% from the measured one and at worst 13% too low (13 crystals), the highest optical frequency at Γ, without any longitudinal shift, typically 4% and at worst 14% (14), and the zone's boundary wasn't tested."}, "notes": ["The force constants are from frozen waves at 6 distinct wavevectors, on a superlattice that is at least 10 Å across.", "The electrons are smeared by 0.15 eV, which weakens any anomaly that comes from the Fermi surface.", "The sums over the modes are given whether or not the crystal survives to each temperature, and leave out anharmonicity, thermal expansion and the electrons' part.", "The k-points can move a metal's low modes far: in our tests a denser mesh raised one by half in one metal, and made a large imaginary one real in another.", "An instability that the Fermi surface causes between the calculated wavevectors could be missed, as could a weak one to a uniform strain.", "The Debye temperature is that of a Debye spectrum with the same mean frequency, and can lie far from the usual one, which rests on the sound waves.", "The dispersion's lines are in the reciprocal axes of the conventional cell, and run from Γ up to the wave that doubles the primitive cell. A point with * is interpolated, which is least sure for the lowest branches, and can make a real mode imaginary."], "values": {"has_imaginary_modes": false, "highest_frequency_cm-1": 254, "optical_frequencies_at_gamma_cm-1": [87, 97, 97, 124, 129, 129, 146, 146, 161, 161, 170, 211, 211, 219, 235], "frequencies_at_zone_boundary_cm-1": {"L": [51, 76, 86, 87, 89, 102, 119, 121, 132, 132, 143, 160, 166, 182, 205, 205, 219, 233], "A": [70, 70, 86, 91, 91, 99, 99, 128, 140, 151, 151, 164, 179, 184, 184, 203, 203, 254], "M": [71, 73, 79, 89, 99, 100, 103, 112, 118, 120, 147, 153, 165, 194, 199, 204, 216, 220]}, "dispersion_cm-1": {"(ζ, 0, 0)": {"ζ = 0": [0, 0, 0, 87, 97, 97, 124, 129, 129, 146, 146, 161, 161, 170, 211, 211, 219, 235], "ζ = 1/8*": [21, 24, 39, 86, 96, 98, 123, 127, 127, 139, 146, 160, 162, 176, 209, 211, 217, 234], "ζ = 1/4*": [42, 45, 74, 84, 93, 100, 119, 120, 121, 126, 146, 157, 165, 188, 203, 211, 213, 230], "ζ = 3/8*": [61, 64, 81, 89, 96, 108, 108, 111, 115, 121, 147, 154, 166, 197, 198, 203, 215, 224], "ζ = 1/2": [71, 73, 79, 89, 99, 100, 103, 112, 118, 120, 147, 153, 165, 194, 199, 204, 216, 220]}, "(ζ, ζ, 0)": {"ζ = 0": [0, 0, 0, 87, 97, 97, 124, 129, 129, 146, 146, 161, 161, 170, 211, 211, 219, 235], "ζ = 1/6*": [48, 52, 79, 87, 92, 100, 117, 118, 120, 121, 147, 155, 167, 191, 203, 208, 213, 228], "ζ = 1/4*": [68, 73, 78, 90, 99, 105, 105, 108, 116, 117, 149, 150, 173, 196, 201, 203, 211, 220], "ζ = 1/3*": [77, 77, 89, 89, 96, 96, 97, 102, 116, 125, 148, 149, 183, 183, 205, 205, 212, 212], "ζ = 1/2": [71, 73, 79, 89, 99, 100, 103, 112, 118, 120, 147, 153, 165, 194, 199, 204, 216, 220]}, "(0, 0, ζ)": {"ζ = 0": [0, 0, 0, 87, 97, 97, 124, 129, 129, 146, 146, 161, 161, 170, 211, 211, 219, 235], "ζ = 1/8*": [29, 29, 51, 87, 97, 97, 118, 118, 123, 156, 156, 160, 160, 163, 210, 210, 228, 231], "ζ = 1/4": [52, 52, 87, 97, 97, 97, 103, 103, 124, 153, 157, 157, 170, 170, 209, 209, 218, 242], "ζ = 3/8*": [66, 66, 86, 94, 94, 98, 98, 126, 138, 144, 153, 153, 180, 180, 199, 205, 205, 251], "ζ = 1/2": [70, 70, 86, 91, 91, 99, 99, 128, 140, 151, 151, 164, 179, 184, 184, 203, 203, 254]}}, "density_of_states": {"bin_width_cm-1": 20, "percent_of_modes": [0, 0, 2, 11, 17, 12, 12, 12, 10, 4, 15, 5, 1]}, "mean_frequency_cm-1": 138, "mean_frequency_by_element_cm-1": {"Ca": 166, "Zn": 133}, "debye_temperature_of_the_mean_frequency_K": 265, "widest_gap_cm-1": 0, "zero_point_energy_meV_per_atom": 25.7, "vibrational_free_energy_meV_per_atom": {"50 K": 25, "100 K": 20, "200 K": -2, "298 K": -36, "600 K": -182, "1000 K": -437}, "vibrational_entropy_J_per_K_mol_atoms": {"50 K": 4.3, "100 K": 13.8, "200 K": 28.1, "298 K": 37.5, "600 K": 54.5, "1000 K": 67.2}, "isochoric_heat_capacity_J_per_K_mol_atoms": {"50 K": 9.1, "100 K": 17.9, "200 K": 22.8, "298 K": 23.9, "600 K": 24.7, "1000 K": 24.8}, "isochoric_specific_heat_at_298_K_J_per_g_K": 0.391, "mean_on_site_force_constant_N_per_m": {"Ca": 70, "Zn": 78}, "rms_displacement_along_one_axis_at_298_K_Å": {"Ca": 0.102, "Zn": 0.103}, "rms_displacement_along_one_axis_at_0_K_Å": {"Ca": 0.053, "Zn": 0.048}, "rms_displacement_by_axis_at_298_K_Å": {"Ca": {"c": 0.114, "perpendicular to c": 0.095}, "Zn": {"c": 0.087, "perpendicular to c": 0.11}}}, "structure": {"cell": {"a": 5.317, "c": 4.169}, "sites": [["Ca", "1a", 0, 0, 0], ["Zn", "2c", "1/3", "2/3", 0], ["Zn", "3g", 0.5, 0, 0.5]], "relaxed_in": "r²SCAN", "starting_structure": "a calculated one from the Materials Project"}, "ground_state": {"method": "r²SCAN", "program": "dft", "energy_above_hull_meV_per_atom": 0, "magnetic_order": "none"}, "notes_on_the_results": {"notes": ["The zone's boundary is listed only where a wave doubles the cell. The softest mode there has 88% of its kinetic energy on Zn and 12% on Ca, and moves the atoms mostly perpendicular to c. Zn moves furthest.", "The spectrum has no gap wider than 6 cm⁻¹."]}, "run_times": {"this_property": ["r²SCAN single point (6 atoms, 1,200 k-points): 13 s on 4 vCPUs (AMD EPYC).", "r²SCAN single point, 20 runs: from 15 s (6 atoms, 1,200 k-points) to 91 s (24 atoms, 300 k-points) on 16 vCPUs (AMD EPYC), summing to 14 min.", "phonopy, phonon spectrum and thermal properties from given force constants (6 atoms): 2 s on 4 vCPUs (AMD EPYC).", "phonopy, phonon density of states from given force constants (6 atoms): 2 s on 4 vCPUs (AMD EPYC).", "phonopy, phonon dispersion from given force constants (6 atoms): 2 s on 4 vCPUs (AMD EPYC).", "Together these used 3.9 vCPU-hours."]}}